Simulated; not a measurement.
{"formula": "Ti6Nb2V", "space_group": "C2/m", "property": "magnetic ground state among collinear orders", "method": {"name": "r²SCAN", "program": "dft", "known_error": "On metals of V to Ni other than oxides and halides in our tests, it told rightly whether a magnet has a net moment or is an antiferromagnet in 82 of 96, made strong magnets' net moments 14% too large on average, and gave moments to 13 of 22 that have no magnetic order. Its competing phases and elements may have used any of our builds. Put on one zero, their energies agreed within 0.13 meV per atom in nine of ten, but about one magnetic run in fifty ended in another state."}, "notes": ["The moments are spins alone, and a site's is that within a sphere whose radius is about 0.4 of its atom's shortest bond.", "A label such as Ti1 counts that element's sites, in the structure's order.", "Plain r²SCAN's moments in the antiferromagnetic metals that we tested were about right where the measured ones are large, but 1 to 2 μB too high where those are about 2 μB or less. Plain r²SCAN also gives moments, small or large, to many metals that have no magnetic order."], "caution": "Some of these results are doubtful; see the notes after them.", "structure": {"cell": {"a": 13.55, "b": 4.602, "c": 10.666, "beta": 110.71}, "sites": [["Ti", "4i", 0.0026, 0, 0.2421], ["Ti", "4i", 0.2142, 0, 0.8042], ["Ti", "4i", 0.2203, 0, 0.2946], ["Ti", "4i", 0.333, 0, 0.0775], ["Ti", "4i", 0.3343, 0, 0.5825], ["Ti", "4i", 0.4336, 0, 0.8658], ["Nb", "4i", 0.11, 0, 0.5288], ["Nb", "4i", 0.4418, 0, 0.3572], ["V", "4i", 0.1086, 0, 0.0269]], "relaxed_in": "r²SCAN", "starting_structure": "a calculated one from the Alexandria database"}, "values": {"magnetic_order": "antiferromagnetic", "kind_of_order_is_decided_in_this_method": true, "net_moment_μB_per_formula_unit": 0.0, "site_moments_μB": {"Ti1": [0.77, -0.77], "Ti2": [0.98, -0.98], "Ti3": [0.14, -0.14], "Ti5": [0.85, -0.85], "Ti4": [0.56, -0.56], "Ti6": [0.13, -0.13], "Nb1": [0.13, -0.13], "Nb2": [0.28, -0.28], "V": [2.01, -2.01]}, "list_of_orders": [{"order": "spins opposed in none of the Ti3–V pairs at 2.73 Å, none of the V–V pairs at 2.75 Å, all of the Ti1–Ti3 pairs at 2.75 Å, none of the Ti1–Ti2 pairs at 2.80 Å and all of the Ti3–Ti5 pairs at 3.01 Å", "energy_meV_per_magnetic_atom": -34}, {"order": "spins opposed in all of the Ti3–V pairs at 2.73 Å, all of the V–V pairs at 2.75 Å, none of the Ti1–Ti3 pairs at 2.75 Å, all of the Ti1–Ti2 pairs at 2.80 Å and none of the Ti3–Ti5 pairs at 3.01 Å", "energy_meV_per_magnetic_atom": -10.0}, {"order": "spins opposed in none of the Ti3–V pairs at 2.73 Å, none of the V–V pairs at 2.75 Å, all of the Ti1–Ti3 pairs at 2.75 Å, none of the Ti1–Ti2 pairs at 2.80 Å and none of the Ti3–Ti5 pairs at 3.01 Å", "energy_meV_per_magnetic_atom": 0}]}, "ground_state": {"method": "r²SCAN", "program": "dft", "energy_above_hull_meV_per_atom": 58}, "notes_on_the_results": {"notes": ["By their coarse meshes of k-points, the list's energies can be several meV off.", "The crystal's relaxation began in space group P-1 with 18 atoms in the primitive cell, and ended within 0.03 Å of the higher symmetry of space group C2/m.", "Spins are opposed in all of the V–V pairs at 2.79 Å.", "This is the lowest state found from 45 collinear starts. The list's distances and energies, per V, are from rougher runs with fewer k-points, on the structure relaxed from parallel spins. The order that ends lowest has all of V–V at 2.75 Å and all of Ti1–Ti2 at 2.80 Å opposed. With the two compared states relaxed and with the full k-points, this state lies 67 meV per V below the state that parallel spins led to. The order that is lowest in the list ends 12.3 meV per V above this one. Some spins of a parallel start turned over by themselves, so there is no relaxed parallel state to compare with. The list leaves out further states, from +1.7 up."]}}